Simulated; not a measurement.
{"formula": "Zr3Ni20B6", "space_group": "Fm-3m", "property": "Raman spectrum", "method": {"name": "harmonic modes at Γ, from force constants by perturbation theory in r²SCAN", "program": "The DFT code, with our own scripts for the modes and their symmetries", "known_error": "In our tests on 8 metals, half of 23 measured Raman lines were met within 2.1%, but three were 13 to 15% off."}, "notes": ["Only a few kinds of bond are examined in naming a mode's motion, so it may also stretch others.", "The lines' areas aren't calculated.", "The k-points can move a metal's low modes far: in our tests a denser mesh raised one by half in one metal, and made a large imaginary one real in another."], "caution": "Some of these results are doubtful; see the notes after them.", "values": {"lines_allowed_by_symmetry": 13, "strongest_line_cm-1": null, "strongest_line_percent_of_area": null, "strongest_line_efficiency_1e-9_per_cm_per_sr": null, "total_efficiency_1e-9_per_cm_per_sr": null, "lines": [{"frequency_cm-1": 120, "symmetry": "T2g", "kinetic_energy_and_motion": "Zr 52%, Ni 48%"}, {"frequency_cm-1": 175, "symmetry": "T2g", "kinetic_energy_and_motion": "Ni 97%"}, {"frequency_cm-1": 181, "symmetry": "Eg", "kinetic_energy_and_motion": "Ni 93%"}, {"frequency_cm-1": 212, "symmetry": "T2g", "kinetic_energy_and_motion": "Ni 63%, Zr 36%"}, {"frequency_cm-1": 274, "symmetry": "T2g", "kinetic_energy_and_motion": "Ni 90%"}, {"frequency_cm-1": 279, "symmetry": "A1g", "kinetic_energy_and_motion": "Ni 99%"}, {"frequency_cm-1": 289, "symmetry": "Eg", "kinetic_energy_and_motion": "Ni 99%"}, {"frequency_cm-1": 294, "symmetry": "T2g", "kinetic_energy_and_motion": "Ni 99%"}, {"frequency_cm-1": 299, "symmetry": "Eg", "kinetic_energy_and_motion": "Ni 97%"}, {"frequency_cm-1": 320, "symmetry": "A1g", "kinetic_energy_and_motion": "Ni 99%"}, {"frequency_cm-1": 455, "symmetry": "Eg", "kinetic_energy_and_motion": "B 90%; stretches Ni–B"}, {"frequency_cm-1": 490, "symmetry": "A1g", "kinetic_energy_and_motion": "B 98%; stretches Ni–B"}, {"frequency_cm-1": 527, "symmetry": "T2g", "kinetic_energy_and_motion": "B 97%; stretches Ni–B"}], "optical_modes_by_where_symmetry_allows_them": {"Raman": "3A1g + 4Eg + 6T2g", "infrared": "8T1u", "neither Raman nor infrared": "A2g + 2A2u + 2Eu + 4T1g + 4T2u"}}, "structure": {"cell": {"a": 10.599}, "sites": [["Zr", "4a", 0, 0, 0], ["Zr", "8c", 0.25, 0.25, 0.25], ["Ni", "32f", 0.3863, 0.3863, 0.3863], ["Ni", "48h", 0, 0.1725, 0.1725], ["B", "24e", 0.2669, 0, 0]], "relaxed_in": "r²SCAN", "starting_structure": "a calculated one from the Materials Project"}, "ground_state": {"method": "r²SCAN", "program": "dft", "energy_above_hull_meV_per_atom": 0, "magnetic_order": "none"}, "notes_on_the_results": {"notes": ["In r²SCAN the crystal has no gap, so any laser would be in resonance.", "A separate calculation of its harmonic spectrum, by frozen waves, found no imaginary mode at its own wavevectors."]}, "run_times": {"this_property": ["r²SCAN DFPT Γ-point phonons with their ground state (29 atoms, 7×7×7 k-mesh): 2.8 h on 16 vCPUs (AMD EPYC)."]}}